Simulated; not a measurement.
{"material": "amorphous Al₅₃Ba₄₇ oxide", "nominal_atomic_percent": {"Al": 23.4, "Ba": 20.75, "O": 55.85}, "how_its_cells_were_made": "The learned potential PET-MAD-S 1.6 cooled 6 melts of about 102 atoms (starting temperature 3800 to 4300 K) at 84 to 94 K/ps, with its pressure corrected to DFT's, to 45% of their starting temperature, and then to 300 K in a few ps. VASP, in r²SCAN+rVV10 without spin, then relaxed each glass's atoms and volume at 0 K. Springs kept the hot anions from pairing. So fast a quench leaves more disorder than a real glass has, and the composition may really crystallise or unmix.", "cell": "Number 4 of 6. One cell's values scatter about the glass's.", "atoms_in_the_cell": {"Al": 24, "Ba": 22, "O": 58}, "structure": {"method": "A learned potential's quench, last relaxed in r²SCAN+rVV10 by our DFT code.", "cubic_cell_side_angstrom": 12.126, "positions_angstrom": {"Al": [[6.54, 8.17, 7.26], [5.3, 9.04, 10.23], [11.05, 11.07, 0.2], [12.03, 9.74, 2.85], [2.94, 11.25, 2.95], [7.98, 1.73, 9.83], [8.95, 6.02, 10.89], [0.25, 4.06, 4.47], [9.43, 11.46, 3.0], [1.61, 0.58, 11.15], [0.43, 9.35, 8.76], [1.05, 7.3, 3.97], [8.23, 6.28, 7.57], [0.65, 7.03, 6.71], [9.62, 2.0, 5.1], [4.19, 6.15, 11.58], [3.62, 1.66, 1.29], [2.43, 9.96, 10.05], [9.3, 3.09, 11.62], [9.17, 4.49, 4.79], [4.28, 11.23, 0.1], [2.03, 0.11, 8.07], [2.09, 4.48, 6.85], [6.47, 7.17, 0.31]], "Ba": [[0.7, 6.3, 10.26], [7.68, 11.59, 0.05], [10.1, 7.61, 5.06], [2.06, 8.57, 0.98], [11.19, 5.2, 1.71], [10.9, 3.95, 7.78], [2.97, 4.98, 2.48], [5.78, 3.29, 11.54], [5.79, 9.26, 3.52], [9.59, 8.35, 1.1], [2.87, 9.64, 5.94], [3.18, 1.57, 5.4], [3.23, 2.88, 9.32], [7.19, 4.79, 2.27], [9.02, 9.04, 9.37], [11.31, 11.36, 5.87], [10.78, 0.39, 9.22], [6.35, 3.54, 6.9], [3.93, 6.61, 8.13], [6.03, 11.94, 7.82], [12.09, 1.43, 1.95], [6.3, 1.03, 3.53]], "O": [[1.17, 3.45, 5.79], [4.25, 5.13, 10.2], [5.49, 5.66, 0.59], [8.38, 4.62, 11.84], [5.5, 10.43, 11.25], [1.37, 4.5, 8.48], [3.77, 10.41, 1.58], [7.92, 1.92, 11.67], [8.96, 5.99, 9.13], [1.37, 10.53, 3.4], [2.58, 6.21, 0.13], [10.53, 6.5, 11.54], [2.44, 1.84, 12.06], [0.0, 0.15, 11.65], [1.12, 7.87, 8.16], [2.77, 11.27, 11.2], [4.07, 11.15, 4.28], [9.99, 1.49, 6.72], [9.86, 10.26, 11.37], [10.59, 3.06, 0.62], [9.19, 5.63, 3.49], [4.59, 2.99, 1.95], [12.03, 7.97, 2.76], [7.03, 7.58, 1.89], [8.7, 5.11, 6.35], [0.82, 3.56, 2.89], [1.35, 0.99, 9.45], [6.44, 6.38, 7.55], [2.73, 0.82, 2.55], [0.61, 8.27, 5.41], [10.68, 3.52, 4.83], [7.73, 11.04, 2.91], [5.1, 7.73, 11.43], [8.19, 3.02, 4.55], [9.89, 0.7, 4.0], [4.91, 0.66, 0.55], [1.34, 0.14, 6.48], [10.01, 11.86, 1.41], [0.22, 5.78, 4.17], [0.94, 9.12, 10.48], [5.42, 8.82, 6.13], [5.8, 1.36, 5.8], [3.74, 3.9, 6.98], [3.7, 8.93, 9.57], [1.78, 10.54, 8.51], [10.48, 10.13, 3.62], [11.96, 9.96, 1.14], [3.67, 0.59, 7.95], [11.1, 10.04, 8.18], [8.31, 8.0, 6.98], [6.39, 8.99, 8.85], [9.52, 2.69, 9.87], [8.21, 0.04, 9.49], [2.64, 7.41, 3.3], [2.12, 6.15, 6.3], [11.23, 6.32, 6.92], [6.49, 2.32, 9.16], [7.88, 7.36, 11.4]]}}, "density": {"method": "The volume that VASP's r²SCAN+rVV10 gave after the learned potential's quench.", "known_error": "It was 4% from the measured density (root mean square) in 45 oxide glasses and dense films.", "g_per_cm3": 4.28}, "thermal_conductivity": {"method": "Calculated by the harmonic theory of Allen and Feldman, in r²SCAN+rVV10 without spin, by our plane-wave PAW DFT code. That relaxed the cell's atoms again at its volume, to 0.003 eV/Å, and found its force constants by perturbation theory, at 500 eV and Γ. They were interpolated to 4×4×4 wavevectors, with the long-ranged forces of the Born charges. A mode's diffusivity sums its couplings to the others by the heat flux, and we gave that sum's delta function a Gaussian's standard deviation of 0.98 meV, which is four spacings of the lower half of the modes. The modes have Bose–Einstein statistics, and the structure is frozen at every temperature. Anharmonicity, the long free paths of sound waves, any electrons' heat and a film's interfaces are left out.", "known_error": "It usually reads low, and it failed its check on films. For about 55 bulk oxide glasses at room temperature, it gave a median 0.8 of the measured value, and 0.65 to 1.1 for eight in ten. About a quarter of those were measured as diffusivities, which we multiplied by our own heat capacities. For 19 oxide and nitride films the median was 0.8 too, but that range was 0.5 to 1.6, and it predicted the changes between one laboratory's films no better than assuming none. In–Zn and In–Ga–Zn oxides read 0.45 to 0.75, and no oxide of Hf or Zr could be checked. Other temperatures are nearly unchecked, and the cold values can be much lower still, as Si₃N₄'s was at 100 K.", "at_300_k_w_per_m_k": 0.545, "along_x_y_and_z_at_300_k_w_per_m_k": [0.518, 0.546, 0.571], "by_temperature_w_per_m_k": {"100 K": 0.318, "150 K": 0.409, "200 K": 0.471, "250 K": 0.514, "300 K": 0.545, "400 K": 0.583, "500 K": 0.605, "600 K": 0.618}}, "dielectric_response": {"method": "Perturbation theory in r²SCAN+rVV10 by our DFT code, on a shifted 2×2×2 mesh, with the ions' part from the harmonic modes at Γ. One soft mode can dominate that part in a cell.", "known_error": "These weren't themselves checked against measurements. In 356 oxide cells both constants were a median 2% above those of a method in VASP, whose static constant erred by about 25% against measured oxides. That one was 1.6 to 1.8 times too high for five of nine films with much La or Zr, and only 0.4 to 0.6 of the four highest measured constants, those of Nb₂O₅, SrTa₂O₆, LaLuO₃ and a bismuth borate.", "electronic_dielectric_constant": 3.0, "static_dielectric_constant": 11.9, "mean_born_charges_e": {"Al": 2.43, "Ba": 2.59, "O": -1.99}}, "run_times": ["r²SCAN+rVV10 relaxation, perturbation theory with a field and Allen–Feldman sums in our DFT code (104 atoms): 572 s on 16 vCPUs (AMD EPYC)."]}